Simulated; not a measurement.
{"formula": "Cd4MnTe5", "space_group": "I-4", "property": "effective masses", "method": {"name": "r²SCAN+rVV10 without spin–orbit coupling or phonons, as the bare bands' conductivity masses, averaged over each edge's carriers at 300 K", "program": "The DFT code and BoltzTraP2 26.3.1", "known_error": "We have no test on magnets, whose masses depend strongly on the functional."}, "notes": ["A carrier's mass is the harmonic mean over directions.", "The distance to the next band is the least at one k-point, among the states within 0.1 eV of the edge.", "Spin–orbit coupling on its heavy atoms can change the masses markedly.", "Spin–orbit coupling splits a degenerate valence top, and can make the holes' density-of-states mass lighter.", "The moments are held in their order, which a real crystal may have lost at 300 K. Another order, even of nearly the same energy, can halve or double a heavy mass.", "The remaining notes are on the crystal's structure and ground state.", "Without a U, the gap in r²SCAN+rVV10 of a compound with moments on an open d shell can be several times too narrow.", "With spin–orbit coupling a gap in r²SCAN+rVV10 is usually too narrow, so it needn't be nearer the real one than the gap without.", "r²SCAN+rVV10 can choose the wrong magnetic order, or give one to a crystal that really has none."], "caution": "The crystal's structure or ground state is in some doubt; see the notes after the results.", "values": {"electron_mass_mₑ": 0.17, "electron_masses_by_direction_mₑ": {"in the ab plane": 0.16, "along c": 0.17}, "electron_density_of_states_mass_mₑ": 0.16, "effective_density_of_conduction_states_at_300_K_per_cm3": 1.6e+18, "distance_to_the_next_conduction_band_of_its_spin_eV": 0.6, "hole_mass_mₑ": 0.86, "hole_masses_by_direction_mₑ": {"in the ab plane": 0.94, "along c": 0.73}, "hole_density_of_states_mass_mₑ": 2.2, "effective_density_of_valence_states_at_300_K_per_cm3": 8.3e+19, "distance_to_the_next_valence_band_of_its_spin_eV": 0.0}, "structure": {"cell": {"a": 10.23, "c": 6.471}, "sites": [["Cd", "8g", 0.1003, 0.2981, 0.5006], ["Mn", "2a", 0, 0, 0], ["Te", "2c", 0, 0.5, 0.25], ["Te", "8g", 0.0969, 0.8051, 0.7582]], "relaxed_in": "r²SCAN+rVV10", "starting_structure": "a calculated one from the Materials Project"}, "ground_state": {"method": "r²SCAN+rVV10", "program": "dft", "energy_above_hull_meV_per_atom": 7, "magnetic_order": "antiferromagnetic"}, "notes_on_the_results": {"notes": ["Two bands of one spin meet at the valence top, to within 5 meV.", "The magnetic cell is twice as large as the crystal's primitive cell. That folds the bands, so the next band can be the same one, brought from another wavevector.", "The remaining notes are on the crystal's structure and ground state.", "The ground state's band edges weren't searched for again with spin–orbit coupling, so its gap with that may be too wide."]}, "run_times": {"this_property": ["r²SCAN+rVV10 single point with band energies, 7 runs (20 atoms, 54 k-points, spin-polarised): from 27 s (bands at 15 k-points) to 7.5 min (bands at 320 k-points) on 16 vCPUs, summing to 25 min.", "BoltzTraP2, band interpolation and Boltzmann transport (20 atoms, 8 bands, 617 irreducible k-points): 10 s on 4 vCPUs (AMD EPYC).", "Together these used 6.7 vCPU-hours."]}}